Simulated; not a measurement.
{"formula": "Li3N", "space_group": "P6/mmm", "property": "relaxed structure and ground state", "method": {"name": "r²SCAN", "program": "VASP 6.6.1", "in_general": "The crystal is relaxed with density functional theory in VASP, a plane-wave PAW code, using r²SCAN, a meta-GGA functional, with spin. DFT starts from a learned potential's guess (PET-MAD or PET-OMat) where that lies near the starting structure, and from the starting structure too where the guess goes far. A few collinear magnetic orders are tried wherever a moment survives, and the relaxation keeps the starting symmetry unless such an order lowers it. All this is at 0 K, for perfectly ordered crystals, without zero-point energy, spin–orbit coupling, a Hubbard U or long-range dispersion forces. VASP gives the energies, forces and stresses, and our own optimiser moves the atoms and the cell, with the stress corrected for the finite cutoff."}, "values": {"volume_Å3_per_atom": 10.91, "density_g_per_cm3": 1.33, "formation_energy_eV_per_atom": -0.442, "cohesive_energy_eV_per_atom": 2.82, "band_gap_eV": 1.46, "least_direct_gap_eV": 1.66, "magnetic_order": "none"}, "structure": {"cell": {"a": 3.613, "c": 3.861}, "sites": [["Li", "1a", 0, 0, 0], ["Li", "2d", "1/3", "2/3", 0.5], ["N", "1b", 0, 0, 0.5]], "relaxed_in": "r²SCAN", "starting_structure": "a measured one from the Crystallography Open Database", "before_relaxation": {"space_group": "P6/mmm", "cell": {"a": 3.677, "c": 3.88}, "sites": [["Li", "1a", 0, 0, 0], ["Li", "2d", "1/3", "2/3", 0.5], ["N", "1b", 0, 0, 0.5]]}}, "measured": ["Measured at an unlisted temperature: a = 3.677 Å and c = 3.880 Å (Cabana et al., Inorganic Chemistry, 2004; COD 4311893). The relaxed volume is 3.9% smaller."], "notes_on_the_results": {"notes": ["Relaxed Li₃N: space group P6/mmm, 4 atoms in the primitive cell, 10.91 Å³ per atom, 1.33 g/cm³", "Neighbours: Li1 has 2 N at 1.93 Å (180° apart). Li2 has 3 Li at 2.09 Å and 3 N at 2.09 Å. N has 8 Li (2 at 1.93 and 6 at 2.09 Å) [NLi₈ hexagonal bipyramid].", "Formation energy: −0.442 eV per atom, from bcc Li (space group Im-3m) and N₂ molecules.", "Cohesive energy: 2.82 eV per atom, from free atoms. The elements' own are Li 1.58, N 4.78.", "Magnetism: no moments survive from a start with parallel spins.", "Band gap (r²SCAN): 1.46 eV, indirect, from A to Γ. The least direct gap is 1.66 eV, at Γ."]}, "run_times": {"this_calculation": ["VASP, r²SCAN single point, 2 runs (4 atoms): 23 s (5×5×5 k-mesh, spin-polarised, light settings) and 29 s (8×8×8 k-mesh) on 4 vCPUs (AMD EPYC).", "The learned potential PET-OMat, finite-difference Hessian to precondition DFT's relaxation (4 atoms): 6 s on 4 vCPUs (AMD EPYC).", "VASP, r²SCAN relaxation (4 atoms, 5×5×5 k-mesh, 3 steps): 46 s on 4 vCPUs (AMD EPYC).", "VASP, r²SCAN single point with band energies (4 atoms, 294 k-points, bands at 140 k-points): 61 s on 4 vCPUs (AMD EPYC).", "Together these used 11 vCPU-minutes."]}}